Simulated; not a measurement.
{"formula": "SrGe4O9", "space_group": "P321", "property": "thermal expansion", "method": {"name": "the quasi-harmonic approximation to first order (Grüneisen's relation), by finite displacements in r²SCAN", "program": "The DFT code for the forces and stresses, with our own scripts for the phonons and their sums", "known_error": "In our test of r²SCAN on 31 insulators without moments, mostly simple and all bonded in three dimensions, the mean coefficient near 300 K was typically 9% from the measured one, and nine in ten were within 20%, while the seven whose axes were compared, all uniaxial, were typically 1 × 10⁻⁶/K off along an axis and 4 at worst, which a crystal that expands more may exceed."}, "notes": ["The phonons are frozen waves at 2 special wavevectors, in supercells of up to 84 atoms, with the crystal pulled and pushed by up to 0.8%.", "The modes and the stiffness are kept as at 0 K, so above 300 K a real crystal's coefficient usually rises further than these do.", "The full quasi-harmonic approximation, which lets the crystal soften as it swells and here, as a simplification, takes each frequency as a straight line in the strain, tends to overshoot in insulators.", "The listed modes are at the volume of 0 K, and their Grüneisen parameters are for pressure from all sides. A single mode's is less sure than a group's, above all at a low frequency.", "Left out are defects, melting and other changes of phase, and any anharmonicity beyond the modes' shift with strain.", "A mean coefficient is over the directions, and at one temperature unless a range is named. The bulk moduli are Reuss's bound. Those at 0 and 300 K are the static lattice's at those temperatures' volumes, so they have only the softening that comes from swelling. The modes are grouped by frequency, and their Grüneisen parameters are weighted by heat capacity. Those, the thermal pressures and any compliances are at the volume of 0 K with zero-point motion, and the mean coefficient is the thermal pressure over three times the modulus there.", "The remaining notes are on the crystal's structure and ground state.", "The gap in r²SCAN is typically 20 to 30% too narrow, by our tests."], "values": {"mean_linear_expansion_at_300_K_1e-6_per_K": 6.1, "expansion_by_axis_at_300_K_1e-6_per_K": {"a": 6.8, "b": 6.8, "c": 4.7}, "thermal_pressure_by_axis_at_300_K_MPa_per_K": {"a": 1.7, "b": 1.7, "c": 1.8}, "compliances_at_0_K_per_TPa": {"S11 + S12": 5.72, "S13": -1.76, "S33": 5.94}, "mean_linear_expansion_by_temperature_1e-6_per_K": {"100 K": 3.3, "200 K": 4.9, "300 K": 6.1, "400 K": 6.8, "500 K": 7.2, "700 K": 7.6, "1000 K": 7.9, "1300 K": 8.0}, "mean_linear_expansion_from_300_to_1000_K_1e-6_per_K": 7.4, "fully_quasi_harmonic_expansion_at_300_K_1e-6_per_K": 6.2, "mean_gruneisen_parameter_at_300_K": 0.76, "mean_frequency_by_third_of_the_modes_cm-1": {"lowest": 137, "middle": 366, "highest": 717}, "gruneisen_parameter_by_third_of_the_modes": {"lowest": 1.0, "middle": 0.5, "highest": 0.8}, "part_of_mean_expansion_by_third_of_the_modes_1e-6_per_K": {"lowest": 3.5, "middle": 1.4, "highest": 1.2}, "thermal_pressure_at_300_K_MPa_per_K": 1.8, "zero_point_swelling_percent_of_volume": 0.64, "volume_at_300_K_Å3_per_atom": 12.85, "density_at_300_K_g_per_cm3": 4.82, "static_bulk_modulus_GPa": 99, "bulk_modulus_at_0_K_GPa": 96, "bulk_modulus_at_300_K_GPa": 95, "heat_capacity_at_constant_pressure_at_300_K_J_per_K_mol_atoms": 17.9, "specific_heat_at_300_K_J_per_g_K": 0.481, "calculated_wavevectors": [{"at": "M", "percent_of_zone": 50.0, "modes_as_cm-1_and_gruneisen_parameter": [[27, 4.1], [41, 0.4], [46, 3.8], [50, 1.1], [51, 1.0], [54, 2.9], [62, 0.9], [69, 1.4], [84, 1.3], [85, 1.4], [88, 1.6], [88, 1.9], [94, 1.8], [100, 0.3], [109, 2.0], [113, 0.6], [113, 2.5], [113, 2.6], [117, 2.5], [121, 0.3], [129, 1.6], [142, 1.0], [145, 0.9], [148, 0.8], [150, 0.7], [152, -0.4], [155, 0.9], [165, 0.1], [165, 0.8], [168, 0.1], [169, 0.4], [180, -0.47], [181, 0.17], [187, 0.39], [190, 0.18], [195, 0.27], [198, 0.06], [201, 0.2], [206, -0.24], [218, 0.33], [225, 0.42], [228, 0.38], [234, 0.36], [237, 0.27], [245, 0.41], [246, 0.35], [250, 0.41], [255, 0.38], [255, 0.39], [270, 0.41], [270, 0.53], [295, 0.15], [304, 0.26], [308, 0.26], [316, 0.27], [318, 0.34], [319, 0.25], [327, 0.28], [329, 0.34], [338, 0.57], [339, 0.28], [348, 0.41], [349, 0.36], [351, 0.31], [354, 0.48], [355, 0.46], [372, 0.15], [374, 0.26], [376, 0.25], [390, 0.25], [400, 0.25], [415, 0.62], [445, 0.74], [446, 0.72], [482, 0.99], [485, 0.94], [486, 1.02], [487, 0.97], [507, 1.05], [513, 1.01], [514, 1.0], [516, 0.91], [522, 0.95], [531, 0.94], [541, 0.79], [544, 0.83], [546, 0.82], [546, 0.85], [548, 0.85], [552, 0.84], [557, 0.88], [558, 0.88], [560, 1.06], [566, 0.9], [575, 0.99], [581, 0.89], [612, 0.76], [625, 0.77], [640, 0.77], [693, 0.68], [699, 0.67], [706, 0.64], [721, 0.66], [745, 0.69], [754, 0.68], [768, 0.67], [778, 0.7], [779, 0.68], [784, 0.59], [787, 0.64], [788, 0.61], [793, 0.61], [797, 0.78], [806, 0.69], [819, 0.71], [823, 0.74], [824, 0.78], [828, 0.72], [840, 0.56], [841, 0.55], [854, 0.62], [856, 0.62], [859, 0.54], [902, 0.45], [914, 0.41], [917, 0.4]]}, {"at": "L", "percent_of_zone": 50.0, "modes_as_cm-1_and_gruneisen_parameter": [[57, -0.2], [61, 3.2], [66, 3.9], [67, 2.4], [73, 1.5], [85, 2.3], [95, 1.6], [95, 1.2], [96, 1.9], [102, 2.9], [105, 1.3], [109, 1.3], [109, 1.5], [112, 1.9], [116, 1.6], [119, 1.0], [122, 0.9], [123, 0.9], [138, 0.3], [138, 0.1], [142, 0.1], [145, -0.6], [152, -0.5], [155, 0.1], [158, 0.5], [163, 0.5], [164, 0.3], [168, 0.8], [170, 1.24], [175, 1.09], [185, 0.05], [194, 0.2], [195, 0.46], [198, 0.27], [200, 0.02], [202, -0.21], [204, 0.17], [208, -0.15], [211, 0.52], [211, 0.08], [215, 0.29], [215, 0.52], [225, 0.65], [227, 0.49], [230, 0.65], [234, 0.48], [236, 0.4], [238, 0.54], [240, 0.39], [248, 0.47], [253, 0.53], [257, 0.44], [266, 0.17], [276, 0.39], [277, 0.03], [279, 0.21], [282, 0.62], [303, 0.13], [312, 0.13], [317, 0.28], [320, 0.21], [328, 0.34], [336, 0.31], [386, 0.32], [388, 0.41], [388, 0.45], [395, 0.35], [399, 0.34], [403, 0.34], [422, 0.48], [431, 0.43], [439, 0.73], [447, 0.94], [449, 0.9], [476, 0.96], [481, 0.95], [482, 0.95], [488, 0.99], [507, 0.83], [510, 0.78], [518, 0.97], [520, 0.92], [525, 0.98], [535, 0.94], [536, 0.92], [540, 0.86], [540, 0.81], [555, 0.83], [557, 0.84], [558, 0.84], [559, 0.87], [563, 0.91], [568, 0.98], [573, 0.82], [576, 0.86], [578, 0.9], [582, 0.85], [589, 0.77], [594, 0.79], [688, 0.69], [696, 0.71], [696, 0.72], [728, 0.72], [728, 0.71], [732, 0.76], [741, 0.64], [741, 0.66], [763, 0.67], [768, 0.75], [773, 0.74], [773, 0.64], [789, 0.66], [799, 0.6], [814, 0.64], [819, 0.65], [821, 0.61], [823, 0.61], [835, 0.55], [840, 0.59], [844, 0.63], [847, 0.64], [887, 0.49], [888, 0.53], [903, 0.48], [913, 0.54], [919, 0.54]]}]}, "measured": ["Measured: volume 12.60 Å³/atom (293 K, diffraction)."], "structure": {"cell": {"a": 11.376, "c": 4.77}, "sites": [["Sr", "3e", 0.3273, 0, 0], ["Ge", "1a", 0, 0, 0], ["Ge", "2d", "1/3", "2/3", 0.1077], ["Ge", "3f", 0.8204, 0, 0.5], ["Ge", "6g", 0.1499, 0.659, 0.6008], ["O", "3f", 0.5111, 0, 0.5], ["O", "6g", 0.0608, 0.1545, 0.237], ["O", "6g", 0.1101, 0.785, 0.7057], ["O", "6g", 0.1799, 0.5776, 0.8787], ["O", "6g", 0.2499, 0.5106, 0.3287]], "relaxed_in": "r²SCAN", "starting_structure": "a measured one from the Crystallography Open Database"}, "ground_state": {"method": "r²SCAN", "program": "dft", "energy_above_hull_meV_per_atom": 0, "magnetic_order": "none"}, "notes_on_the_results": {"notes": ["As a check, a set that samples the zone more coarsely (one special wavevector, in a supercell of 84 atoms) gives a mean coefficient of 5.8 × 10⁻⁶/K and a mean Grüneisen parameter of 0.72, both at 300 K. Along an axis the two sets' coefficients differ by up to 0.5 × 10⁻⁶/K. Both sets were chosen by the learned potentials PET-OMAD and PET-MAD, which give 6.8 and 5.6 × 10⁻⁶/K for the mean coefficient at 300 K, on structures that the potentials relaxed and DFT didn't.", "In the coarser set of wavevectors, the Grüneisen parameters of the groups of modes differ by up to 0.11, and their mean frequencies by up to 4%.", "Modes with a negative Grüneisen parameter cancel 2% of what the rest adds to the mean coefficient. In the coarser set that share is 6%.", "In DFT the crystal has no imaginary mode at the wavevectors that were calculated for these numbers, near the volume that zero-point motion gives it. It is stable throughout the zone in the learned potentials PET-OMAD, PET-MAD and PET-OMat, on structures that the potentials relaxed and DFT didn't.", "A separate calculation of its harmonic spectrum, by frozen waves, found no imaginary mode at its own wavevectors."]}, "run_times": {"this_property": ["The learned potential PET-OMAD, relaxation, and quasi-harmonic phonons in supercells (42-atom unit cell): 4.3 min on 16 vCPUs (AMD EPYC).", "The learned potential PET-MAD, relaxation, and quasi-harmonic phonons in supercells (42-atom unit cell): 7.9 min on 16 vCPUs (AMD EPYC).", "The learned potential PET-OMat, relaxation, and quasi-harmonic phonons in supercells (42-atom unit cell): 5.2 min on 16 vCPUs (AMD EPYC).", "r²SCAN single point, 48 runs (42 atoms, 45 k-points): 53 to 79 s each on 4 vCPUs (AMD EPYC), summing to 46 min.", "r²SCAN single point, 600 runs (84 atoms): from 19 s (8 k-points) to 47 s (12 k-points) on 16 vCPUs (AMD EPYC), summing to 5.0 h.", "Together these used 87 vCPU-hours."]}}